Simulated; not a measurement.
{"formula": "BaCaAg2As2", "space_group": "P-3m1", "property": "band gap", "method": {"name": "HSE06, without phonons or spin–orbit coupling, but for the values that name the coupling", "program": "dft", "known_error": "In our tests on 80 compounds of Cu or Ag, HSE06 missed the measured gap by 0.35 eV on average, and was usually too narrow."}, "structure": {"cell": {"a": 4.533, "c": 8.227}, "sites": [["Ba", "1a", 0, 0, 0], ["Ca", "1b", 0, 0, 0.5], ["Ag", "2d", "1/3", "2/3", 0.2897], ["As", "2d", "1/3", "2/3", 0.7307]], "relaxed_in": "r²SCAN+rVV10", "starting_structure": "a calculated one from the Alexandria database"}, "values": {"band_gap_eV": 0.58, "gap_type": "direct", "valence_top_at": "Γ", "conduction_bottom_at": "Γ", "least_direct_gap_eV": 0.58, "band_gap_with_spin_orbit_eV": 0.53}, "ground_state": {"method": "r²SCAN+rVV10", "program": "dft", "energy_above_hull_meV_per_atom": 18, "band_gap_eV": 0.31, "magnetic_order": "none"}, "notes_on_the_results": {"notes": ["The gap with spin–orbit coupling is HSE06's, less the 0.05 eV that the coupling takes from the gap in r²SCAN on this structure."]}, "run_times": {"this_property": ["HSE06 single point with band energies (6 atoms, 144 k-points, bands at 2 k-points): 29 s on 16 vCPUs (AMD EPYC).", "r²SCAN single point, 2 runs (6 atoms): 6 s (75 k-points) and 11 s (320 k-points) on 4 vCPUs (AMD EPYC).", "r²SCAN single point with band energies, 2 runs (6 atoms, 196 k-points): 10 s (bands at 25 k-points) and 22 s (bands at 117 k-points) on 4 vCPUs (AMD EPYC).", "r²SCAN+SOC single point with band energies (6 atoms, 144 k-points, with a search for the band edges over many further k-points): 7 s on 16 vCPUs (AMD EPYC).", "Together these used 13 vCPU-minutes.", "Of these, the runs added for a study of the band edges with spin–orbit coupling (methods run: r²SCAN, r²SCAN+SOC) used 5.1 vCPU-minutes.", "A calculation may also rest on runs that weren't added for it."]}}